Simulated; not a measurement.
{"material": "amorphous La₃₉Ti₃₇Si₂₄ oxide", "family": "optical oxide films and glasses", "design": {"base": "La", "second": "Si", "second_percent": 24, "third": "Ti", "third_percent": 37, "fourth": null, "fourth_percent": 0}, "nominal_atomic_percent": {"La": 13.9, "O": 64.35, "Si": 8.56, "Ti": 13.19}, "method": "One cell of this glass, which learned potentials quenched from the melt and DFT then relaxed. One cell's values scatter about the glass's. Springs kept the hot anions from pairing. So fast a quench leaves more disorder than a real glass has, and the composition may really crystallise or unmix. VASP then calculated the cells in r²SCAN+rVV10 at one k-point, without spin. A cell counts as relaxed if no force is over 0.15 eV/Å. A learned potential proposes how the ions follow a strain or a field, and directions in which it slides are pinned. That can leave one cell's modulus a fifth too high. The moduli are Voigt's averages, an upper bound. Neighbours are counted within 1.32 times the cation's usual distance to its three nearest anions, and their means are over the cations. The mean bond length averages each kind of bond's median. The formation energy is from the elements' crystals and molecules, whose runs had their own cutoff and k-meshes, with no correction. The electrons' responses are plain r²SCAN's. The spectrum is of independent electrons on a finer mesh, with the empty bands raised by HSE06's shift. Tauc's line is fitted where α is 30,000 to 200,000 per cm, and no gap is given where it ends well below the cells' lowest transitions. The index is at 633 nm, from ε∞ in a finite field, with that spectrum's dispersion.", "check_against_measurements": {"summary": "Against measurements on dense films and bulk glasses of oxides and oxynitrides, this method's mean error, and its root-mean-square error in a change, were: density 1% low and 5% (45 cases); Young's modulus 18% low and 21% (29 cases); index 1% high and 3% (34 cases); dielectric constant κ 3% low and 37% (76 cases); Tauc gap 13% low and 23% (31 cases, and 1 with no value). Over amorphous materials of all sorts, they were 1% high and 2% for 50 bond lengths, and 1% high and 13% for 53 coordination numbers. No formation energy or thermal conductivity was compared.", "properties": {"density": {"bar": "met", "least_change_taken_as_resolved": "12%"}, "Young's modulus": {"bar": "missed, with an error in a change of 21% (23% among films), against a bar of 11% and 64% for predicting no change", "least_change_taken_as_resolved": "26%"}, "refractive index": {"bar": "missed, with an error in a change of 4.1% among films, against a bar of 3.5% and 19% for predicting no change", "least_change_taken_as_resolved": "7%"}, "dielectric constant κ": {"bar": "missed, with an error in a change of 37% (45% among films), against a bar of 15% and 90% for predicting no change", "least_change_taken_as_resolved": "57%"}, "Tauc gap": {"bar": "missed, with an error in a change of 23%, against a bar of 9% and 39% for predicting no change", "least_change_taken_as_resolved": "26%"}, "mean bond length": {"bar": "missed, with an error in a change of 2.7% among films, against a bar of 2% and 22% for predicting no change", "least_change_taken_as_resolved": "4%"}, "mean coordination number": {"bar": "missed, with an error in a change of 13% (15% among films), against a bar of 10% and 69% for predicting no change", "least_change_taken_as_resolved": "17%"}}}, "known_limit": "In the comparison with measurements, five of nine films with much La or Zr had a calculated κ of 1.6 to 1.8 times the measured one, though two of LaLuO₃ had a third too little. So a rise in κ that comes from adding either may not be real.", "atoms_in_the_cell": {"La": 14, "O": 65, "Si": 8, "Ti": 14}, "density_g_per_cm3": 4.681, "youngs_modulus_gpa": 98.563, "mean_coordination": 6.0, "mean_bond_length_angstrom": 2.175, "formation_energy_ev_per_atom": -3.475, "static_dielectric_constant": 18.932, "refractive_index": 2.031, "tauc_gap_ev": 4.544, "bulk_modulus_gpa": 88.912, "shear_modulus_gpa": 37.469, "electronic_dielectric_constant": 3.973, "hse06_gap_between_levels_at_gamma_ev": 4.061, "failures": [], "structure_from_the_learned_potential": {"cubic_cell_side_angstrom": 11.128, "positions_angstrom": {"La": [[6.925, 2.142, 10.023], [8.195, 3.263, 3.042], [1.246, 4.743, 8.925], [0.069, 1.678, 6.213], [7.387, 6.085, 0.438], [0.519, 9.327, 8.036], [4.677, 11.039, 0.818], [5.429, 6.276, 3.976], [5.085, 4.371, 7.579], [4.43, 11.112, 7.465], [7.25, 9.548, 9.56], [0.845, 10.581, 1.279], [1.346, 7.232, 3.591], [8.492, 9.452, 5.852]], "O": [[8.462, 7.984, 1.822], [7.418, 7.981, 4.115], [4.655, 8.61, 5.734], [10.299, 2.408, 3.806], [7.986, 1.84, 1.084], [0.791, 1.945, 1.42], [5.807, 6.308, 6.336], [4.237, 0.299, 4.871], [6.717, 8.702, 7.379], [2.049, 7.697, 1.162], [1.202, 2.891, 10.093], [9.942, 7.507, 4.82], [5.352, 4.146, 2.828], [7.445, 0.571, 8.341], [5.541, 2.07, 7.562], [1.451, 3.159, 5.004], [3.578, 4.229, 9.443], [9.144, 5.132, 4.508], [8.346, 7.402, 9.817], [6.496, 11.073, 6.012], [8.866, 0.176, 10.404], [2.511, 1.235, 6.693], [2.964, 3.478, 0.884], [0.328, 9.406, 3.267], [10.518, 6.607, 2.317], [0.074, 0.446, 8.306], [4.503, 5.935, 0.714], [9.344, 2.475, 9.01], [2.9, 9.476, 8.471], [10.928, 6.979, 9.008], [3.123, 5.716, 4.243], [7.817, 10.611, 3.721], [4.128, 8.675, 10.71], [5.143, 2.523, 0.411], [9.826, 11.052, 1.734], [2.893, 2.292, 3.179], [2.655, 0.874, 0.109], [7.049, 2.078, 4.824], [4.668, 7.515, 8.334], [7.662, 3.537, 7.378], [1.231, 0.64, 4.264], [3.966, 3.385, 5.538], [2.349, 7.116, 9.569], [3.834, 7.842, 3.055], [9.29, 9.755, 8.175], [5.532, 9.907, 3.216], [9.285, 4.571, 1.166], [5.904, 8.034, 1.461], [0.419, 9.081, 10.554], [9.11, 6.802, 7.198], [5.505, 1.37, 2.705], [7.459, 5.701, 2.754], [10.345, 4.158, 7.121], [0.764, 5.808, 5.522], [5.44, 11.093, 9.807], [3.029, 10.248, 2.488], [0.599, 4.405, 2.473], [9.043, 5.053, 9.174], [6.15, 4.484, 10.1], [10.948, 10.197, 5.819], [7.274, 10.411, 1.001], [2.161, 9.3, 5.013], [0.384, 5.65, 0.098], [2.808, 5.132, 7.183], [9.047, 1.046, 6.628]], "Si": [[3.527, 8.223, 9.255], [1.927, 2.322, 0.266], [9.345, 6.64, 8.797], [0.856, 10.204, 4.56], [9.088, 3.791, 8.113], [10.727, 5.215, 1.467], [8.572, 0.34, 0.897], [5.46, 7.808, 6.876]], "Ti": [[8.825, 6.873, 3.358], [10.087, 5.876, 5.809], [9.406, 0.522, 8.574], [3.817, 9.631, 3.968], [0.993, 7.426, 10.827], [4.457, 4.245, 10.934], [4.418, 2.803, 2.258], [4.095, 7.611, 1.19], [7.212, 1.627, 6.675], [0.792, 2.691, 3.144], [2.426, 4.696, 5.492], [6.244, 0.411, 4.186], [7.225, 9.166, 2.534], [3.092, 1.836, 5.064]]}}, "structure_relaxed_by_dft": {"cubic_cell_side_angstrom": 11.123, "positions_angstrom": {"La": [[6.916, 2.138, 10.01], [8.174, 3.272, 3.049], [1.233, 4.757, 8.922], [0.071, 1.668, 6.194], [7.366, 6.069, 0.431], [0.524, 9.341, 8.056], [4.681, 11.03, 0.818], [5.438, 6.277, 3.961], [5.079, 4.383, 7.592], [4.427, 11.108, 7.46], [7.263, 9.56, 9.569], [0.844, 10.583, 1.294], [1.344, 7.212, 3.568], [8.489, 9.446, 5.852]], "O": [[8.477, 7.993, 1.835], [7.427, 7.969, 4.118], [4.65, 8.607, 5.722], [10.291, 2.414, 3.811], [7.963, 1.847, 1.102], [0.788, 1.95, 1.416], [5.809, 6.3, 6.317], [4.241, 0.301, 4.859], [6.696, 8.708, 7.388], [2.067, 7.657, 1.145], [1.21, 2.893, 10.074], [9.969, 7.502, 4.804], [5.4, 4.116, 2.877], [7.438, 0.576, 8.334], [5.545, 2.082, 7.57], [1.46, 3.151, 5.001], [3.568, 4.246, 9.442], [9.124, 5.13, 4.514], [8.318, 7.404, 9.816], [6.496, 11.072, 6.017], [8.846, 0.202, 10.397], [2.508, 1.217, 6.679], [2.96, 3.484, 0.881], [0.33, 9.385, 3.257], [10.508, 6.591, 2.294], [0.079, 0.45, 8.313], [4.531, 5.918, 0.743], [9.332, 2.483, 9.031], [2.914, 9.473, 8.459], [10.909, 7.004, 9.011], [3.136, 5.705, 4.234], [7.813, 10.603, 3.726], [4.148, 8.652, 10.699], [5.133, 2.52, 0.424], [9.82, 11.057, 1.739], [2.901, 2.29, 3.171], [2.655, 0.873, 0.119], [7.035, 2.072, 4.828], [4.648, 7.482, 8.315], [7.661, 3.539, 7.381], [1.22, 0.633, 4.242], [3.97, 3.38, 5.546], [2.321, 7.13, 9.559], [3.836, 7.838, 3.056], [9.287, 9.768, 8.181], [5.535, 9.894, 3.226], [9.277, 4.548, 1.154], [5.916, 8.031, 1.462], [0.43, 9.103, 10.557], [9.098, 6.816, 7.187], [5.505, 1.36, 2.707], [7.468, 5.698, 2.732], [10.353, 4.147, 7.127], [0.767, 5.794, 5.497], [5.433, 11.08, 9.797], [3.034, 10.223, 2.479], [0.613, 4.402, 2.466], [9.042, 5.066, 9.175], [6.145, 4.469, 10.095], [10.94, 10.189, 5.817], [7.272, 10.406, 1.001], [2.163, 9.296, 5.007], [0.374, 5.639, 0.08], [2.798, 5.131, 7.181], [9.042, 1.063, 6.641]], "Si": [[3.525, 8.209, 9.248], [1.926, 2.325, 0.261], [9.327, 6.654, 8.791], [0.852, 10.191, 4.552], [9.088, 3.797, 8.121], [10.719, 5.192, 1.454], [8.567, 0.354, 0.899], [5.453, 7.8, 6.868]], "Ti": [[8.825, 6.878, 3.35], [10.083, 5.891, 5.793], [9.406, 0.54, 8.569], [3.817, 9.617, 3.974], [0.967, 7.426, 10.827], [4.449, 4.248, 10.934], [4.436, 2.799, 2.267], [4.095, 7.602, 1.196], [7.203, 1.64, 6.678], [0.787, 2.687, 3.145], [2.424, 4.7, 5.489], [6.235, 0.4, 4.194], [7.221, 9.167, 2.534], [3.099, 1.84, 5.06]]}}, "run_times": ["melt and quench on the learned potential PET-MAD-S 1.6 (with VASP's single points, to correct its pressure), 6 runs (98 to 101 atoms): 5,763 to 11,976 s each on 4 vCPUs (AMD EPYC).", "r²SCAN+rVV10 relaxation in VASP, 6 runs (98 to 101 atoms): 455 to 1,362 s each on 16 vCPUs (AMD EPYC, Intel Xeon).", "r²SCAN response to a field in VASP, 4 runs (98 to 101 atoms): 2,800 to 3,387 s each on 16 vCPUs (AMD EPYC).", "r²SCAN+rVV10 force constants in VASP, 4 runs (98 to 101 atoms): 833 to 1,207 s each on 16 vCPUs (AMD EPYC).", "r²SCAN+rVV10 elastic constants in VASP, 6 runs (98 to 101 atoms): 1,222 to 4,411 s each on 16 vCPUs (AMD EPYC, Intel Xeon).", "HSE06 levels in VASP, 4 runs (98 to 101 atoms): 234 to 577 s each on 16 vCPUs (AMD EPYC).", "r²SCAN optical spectrum in VASP, 4 runs (98 to 101 atoms): 669 to 1,714 s each on 16 vCPUs (AMD EPYC, Intel Xeon)."]}